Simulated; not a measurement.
{"reaction": "As(OiPr)3 → As(OH)(OiPr)2 + propene", "what": "Loss of an alkene from OiPr in triisopropoxyarsine, in the gas", "ligands": {"OiPr": "isopropoxo", "OH": "hydroxo"}, "about": "Each species is calculated as one uncharged molecule in vacuum, in its lowest form found, whatever its form in a real solid, liquid or vapour. Molecules are chosen to fill series, and some have never been made.", "series": ["Loss of an alkene from OiPr in M(OiPr)3, in the gas", "Loss of an alkene from X in AsX3, in the gas"], "method": {"program": "The DFT code, in Gaussian basis sets, with all electrons and scalar relativity (X2C).", "structures": "Shapes, conformers and spins were searched with the learned potential OrbMol-v2. The lowest few of each spin were then relaxed in PBE0-D3(BJ), which also gave the harmonic vibrations. That used x2c-TZVPPall on C and H, and the energies' basis on other atoms.", "energies": "Single points on those structures, each with a search for lower electronic states, in x2c-TZVPPall (quadruple zeta from K on) with added diffuse functions, and with no counterpoise correction. Open shells are unrestricted, and so is a singlet where that lowers it. Each species has the spin that is lowest in ωB97M-V, which is the main method. ωB97M(2) is a double hybrid.", "CCSD(T)": "On restricted Hartree–Fock orbitals, in x2c-TZVPPall, plus MP2's change on going to x2c-QZVPPall with added diffuse functions. Hf to Hg instead have cc-pwCVTZ-PP and cc-pwCVQZ-PP, with core potentials. The valence is correlated, with any shells just under it, and the rest is frozen. It isn't extrapolated to a complete basis.", "thermal_terms": "An ideal gas at 1 bar, of rigid rotors with PBE0-D3(BJ)'s unscaled harmonic vibrations. The entropy of modes under about 100 cm⁻¹ is damped by Grimme's formula. Only one conformer counts, so entropies and free energies of floppy molecules are rough. All the methods share these terms, and the spin–orbit shift.", "charges_and_bond_orders": "Intrinsic charges and spin populations come from the DFT code's own form of intrinsic atomic orbitals, and bond orders are Wiberg–Mayer indices in similar orbitals.", "spin_orbit_coupling": "Only degenerate radicals' first-order lowering is counted, from their PBE0 orbitals, or for a free atom from the DFT code's built-in PBE atom."}, "check_against_measurements": "This kind of step is unchecked, as the check had no such case. On 16 measured enthalpies of reductive elimination (of H2, CH4, SiH4 or a halogen, mostly from groups 13 and 14), ωB97M-V is off by a mean of 11 kJ/mol (3.7%), and passes the marks that were set beforehand.", "check_of_the_search": "Of 139 random reactions that were searched again, with 2.5 times the effort and other random starts, 0 of 263 species and 2 of 32 saddles came out over 4 kJ/mol lower. The largest fall in a barrier was 41 kJ/mol (13%). The reaction enthalpies moved by a mean of 0.1 kJ/mol (0.04%). That leaves out 1 whose repeat hadn't ended.", "products_less_reactants": {"enthalpy_at_298_K_kJ_per_mol": {"ωB97M-V": 60.7, "PBE0-D3(BJ)": 68.2, "r²SCAN-D4": 64.4, "ωB97M(2)": 64.3, "CCSD(T)": 60.1}, "agreement": "The 5 values agree on its sign. They span 8 kJ/mol, or 13% of ωB97M-V's.", "its_parts_kJ_per_mol": {"ωB97M-V electronic energy": 71.2, "spin–orbit shift": 0.0, "PBE0-D3(BJ) zero-point energy": -12.5, "heating to 298 K": 2.0}, "PBE0-D3(BJ)_entropy_at_298_K_J_per_mol_K": 185, "ωB97M-V_Gibbs_energy_at_1_bar_kJ_per_mol": {"298 K": 5, "500 K": -35, "700 K": -75}, "D3(BJ)_dispersion's_part_of_PBE0's_value_kJ_per_mol": 13.1}, "barrier": {"path": "One step, in the reactant's spin, in which a hydrogen moves from the alkyl group's second carbon to the ligand's donor atom, whose bond to that group breaks. No other mechanism was searched, and one may be faster.", "search": "It's the lowest found in 48 tries with the learned potential OrbMol-v2, refined in PBE0-D3(BJ). Only the potential's own saddle, which lies close by, was followed downhill to both sides.", "check_against_measurements": "This kind of step is unchecked, as the check had no such case. A check on 9 measured activation energies (of β-hydride elimination from alkyls of B, Al and Ga, and of the decay of SiH4, Si2H6 and GeH4) missed its marks, as only 5 gave a saddle in PBE0. With ωB97M-V added for such saddles, 9 of the same cases give one, and ωB97M-V is off by a mean of 10 kJ/mol (6.3%), and most on Si2H6, whose saddle lies under its products. Its changes between like molecules are 83% off, and too few are clear for a verdict.", "from_the_separate_reactants_to_the_saddle_without_tunnelling": {"enthalpy_at_298_K_kJ_per_mol": {"ωB97M-V": 241.0, "PBE0-D3(BJ)": 235.3, "r²SCAN-D4": 219.7, "ωB97M(2)": 242.7, "CCSD(T)": 246.8}, "agreement": "The 5 values agree on its sign. They span 27 kJ/mol, or 11% of ωB97M-V's.", "its_parts_kJ_per_mol": {"ωB97M-V electronic energy": 261.3, "spin–orbit shift": 0.0, "PBE0-D3(BJ) zero-point energy": -21.0, "heating to 298 K": 0.7}, "PBE0-D3(BJ)_entropy_at_298_K_J_per_mol_K": 8, "ωB97M-V_Gibbs_energy_at_1_bar_kJ_per_mol": {"298 K": 239, "500 K": 237, "700 K": 235}, "D3(BJ)_dispersion's_part_of_PBE0's_value_kJ_per_mol": -3.7}, "saddle_in_PBE0-D3(BJ)": {"imaginary_wavenumber_cm⁻¹": 1557, "breaking": [{"bond": "C–H", "length_Å": 1.277, "order": 0.48}, {"bond": "O–C", "length_Å": 2.125, "order": 0.28}], "forming": [{"bond": "O–H", "length_Å": 1.399, "order": 0.27}], "moving_hydrogen's_intrinsic_charge_e": 0.33, "centre's_intrinsic_charge_e": 1.2, "atoms_Å": "As 0.000 0.000 0.000; C 1.326 3.191 -1.400; C -0.026 2.532 -1.211; C -1.152 3.544 -1.145; O -0.021 1.790 0.000; H 2.117 2.442 -1.428; H 1.354 3.766 -2.329; H 1.528 3.870 -0.569; H -0.219 1.853 -2.051; H -1.195 4.138 -2.061; H -2.111 3.043 -1.011; H -0.999 4.220 -0.302; C -3.661 0.308 -1.633; C -2.723 -0.082 -0.511; C -3.192 -1.329 0.215; O -1.439 -0.289 -1.081; H -4.665 0.504 -1.252; H -3.724 -0.500 -2.366; H -3.302 1.204 -2.141; H -2.675 0.751 0.205; H -2.502 -1.593 1.019; H -3.245 -2.169 -0.481; H -4.182 -1.178 0.653; C 1.028 -2.305 -3.230; C 0.705 -0.869 -3.273; C 1.613 0.118 -3.676; O 1.130 -0.381 -1.249; H 0.772 -2.716 -4.216; H 0.442 -2.829 -2.480; H 2.091 -2.472 -3.064; H -0.332 -0.594 -3.109; H 1.646 0.218 -2.404; H 2.585 -0.194 -4.042; H 1.226 1.058 -4.049"}}, "rates": {"method": "Transition-state theory for this one path, with no tunnelling or recrossing. It's capped where the step or its reverse would outrun the collisions of hard spheres 5 Å across. It's the forward rate alone, in the high-pressure limit, so a small molecule at a reactor's pressure can be far slower, and a surface far faster. The rates aren't checked against measurements, and an error of 10 kJ/mol changes one 8-fold at 300 °C. The methods share their entropies, whose error can be tenfold too, and isn't in the spread.", "200 °C": {"log10_of_the_rate_per_s": {"ωB97M-V": -13.2, "PBE0-D3(BJ)": -12.5, "r²SCAN-D4": -10.8, "ωB97M(2)": -13.4, "CCSD(T)": -13.8}, "spread_across_methods_in_powers_of_ten": 3.0, "in_ωB97M-V": {"set_by": "the saddle", "ΔH_kJ_per_mol": 242, "log10_of_the_prefactor_of_exp(−ΔH/RT)_per_s": 13.5}}, "300 °C": {"log10_of_the_rate_per_s": {"ωB97M-V": -8.4, "PBE0-D3(BJ)": -7.9, "r²SCAN-D4": -6.5, "ωB97M(2)": -8.6, "CCSD(T)": -9.0}, "spread_across_methods_in_powers_of_ten": 2.5, "in_ωB97M-V": {"set_by": "the saddle", "ΔH_kJ_per_mol": 242, "log10_of_the_prefactor_of_exp(−ΔH/RT)_per_s": 13.6}}, "400 °C": {"log10_of_the_rate_per_s": {"ωB97M-V": -5.1, "PBE0-D3(BJ)": -4.7, "r²SCAN-D4": -3.4, "ωB97M(2)": -5.2, "CCSD(T)": -5.5}, "spread_across_methods_in_powers_of_ten": 2.1, "in_ωB97M-V": {"set_by": "the saddle", "ΔH_kJ_per_mol": 242, "log10_of_the_prefactor_of_exp(−ΔH/RT)_per_s": 13.7}}}, "species": [{"species": "As(OiPr)3", "name": "triisopropoxyarsine", "formula": "C9H21AsO3", "spin": "singlet", "starts_relaxed": {"by the learned potential": 48, "by DFT, until clearly higher": 2}, "in_PBE0-D3(BJ)": {"bonds_to_the_centre": [{"ligand": "OiPr", "count": 1, "distances_Å": {"As–O": 1.754}, "bond_order": 0.86, "relaxed_force_constant_N_per_m": 370, "ligand's_intrinsic_charge_e": -0.39}, {"ligand": "OiPr", "count": 1, "distances_Å": {"As–O": 1.791}, "bond_order": 0.78, "relaxed_force_constant_N_per_m": 321, "ligand's_intrinsic_charge_e": -0.43}, {"ligand": "OiPr", "count": 1, "distances_Å": {"As–O": 1.773}, "bond_order": 0.8, "relaxed_force_constant_N_per_m": 356, "ligand's_intrinsic_charge_e": -0.41}], "angles_degrees": {"O–As–O": [94, 96, 102]}, "centre's_charge_e": {"intrinsic": 1.23, "Bader": 1.8}, "dipole_moment_D": 1.7, "highest_filled_level_eV": -7.35, "orbital_gap_eV": 7.13, "zero_point_energy_kJ_per_mol": 775.7, "entropy_at_298_K_J_per_mol_K": 565, "strongest_harmonic_infrared_bands_[cm⁻¹,km/mol]": [[867, 108], [982, 213], [992, 189], [1142, 221], [3132, 191]], "atoms_Å": "As 0.000 0.000 0.000; C 2.888 2.116 0.826; C 1.385 2.221 0.966; C 0.968 3.129 2.101; O 0.849 0.915 1.232; H 3.145 1.453 0.001; H 3.322 3.099 0.634; H 3.325 1.720 1.745; H 0.959 2.594 0.029; H 1.367 4.134 1.950; H -0.118 3.195 2.166; H 1.348 2.746 3.050; C -2.738 1.943 1.084; C -2.525 1.090 -0.150; C -3.427 1.493 -1.295; O -1.179 1.205 -0.604; H -3.772 1.875 1.429; H -2.517 2.988 0.857; H -2.083 1.624 1.897; H -2.734 0.040 0.109; H -3.252 0.858 -2.165; H -3.226 2.528 -1.581; H -4.477 1.412 -1.009; C 1.858 -0.977 -3.200; C 0.780 -0.086 -2.623; C 0.553 1.166 -3.444; O 1.169 0.288 -1.301; H 1.604 -1.284 -4.216; H 1.988 -1.872 -2.589; H 2.809 -0.441 -3.228; H -0.163 -0.652 -2.584; H -0.226 1.777 -2.991; H 1.474 1.752 -3.488; H 0.258 0.911 -4.464"}}, {"species": "As(OH)(OiPr)2", "name": "hydroxydiisopropoxyarsine", "formula": "C6H15AsO3", "spin": "singlet", "starts_relaxed": {"by the learned potential": 56, "by DFT, until clearly higher": 3}, "in_PBE0-D3(BJ)": {"bonds_to_the_centre": [{"ligand": "OH", "count": 1, "distances_Å": {"As–O": 1.771}, "bond_order": 0.84, "relaxed_force_constant_N_per_m": 361, "ligand's_intrinsic_charge_e": -0.42}, {"ligand": "OiPr", "count": 1, "distances_Å": {"As–O": 1.791}, "bond_order": 0.78, "relaxed_force_constant_N_per_m": 328, "ligand's_intrinsic_charge_e": -0.42}, {"ligand": "OiPr", "count": 1, "distances_Å": {"As–O": 1.769}, "bond_order": 0.83, "relaxed_force_constant_N_per_m": 340, "ligand's_intrinsic_charge_e": -0.41}], "angles_degrees": {"O–As–O": [91, 99, 103]}, "centre's_charge_e": {"intrinsic": 1.25, "Bader": 1.81}, "dipole_moment_D": 2.24, "highest_filled_level_eV": -7.66, "orbital_gap_eV": 7.43, "zero_point_energy_kJ_per_mol": 553.9, "entropy_at_298_K_J_per_mol_K": 486, "strongest_harmonic_infrared_bands_[cm⁻¹,km/mol]": [[659, 100], [965, 176], [990, 132], [1142, 85], [3134, 91]], "atoms_Å": "As 0.000 0.000 0.000; O 0.598 0.800 -1.462; H 0.105 1.617 -1.593; C -3.001 2.288 1.296; C -1.840 1.356 1.563; C -1.102 1.702 2.840; O -0.958 1.447 0.443; H -3.720 2.252 2.116; H -3.513 2.011 0.373; H -2.642 3.314 1.195; H -2.225 0.330 1.635; H -0.705 2.718 2.780; H -1.770 1.640 3.701; H -0.267 1.019 3.009; C -1.896 -1.120 -2.944; C -2.249 -0.563 -1.582; C -3.624 -0.990 -1.117; O -1.298 -1.029 -0.622; H -2.612 -0.780 -3.695; H -0.898 -0.796 -3.241; H -1.913 -2.212 -2.919; H -2.216 0.533 -1.618; H -3.674 -2.078 -1.042; H -4.388 -0.656 -1.822; H -3.852 -0.569 -0.137"}}, {"species": "propene", "name": "propene", "formula": "C3H6", "smiles": "C=CC", "spin": "singlet"}], "run_times": ["search over shapes, conformers and spins, with the learned potential OrbMol-v2, 3 runs (9 to 34 atoms): 18 to 539 s each on 4 vCPUs (AMD EPYC).", "PBE0-D3(BJ) relaxations and vibrations, in the DFT code (34 atoms): 447 s on 16 vCPUs (AMD EPYC).", "single points in four functionals, with PBE0's charges and bond orders, in the DFT code, 2 runs (34 atoms): 188 to 218 s each on 16 vCPUs (AMD EPYC).", "PBE0-D3(BJ) relaxations and vibrations, in the DFT code (25 atoms): 460 s on 8 vCPUs (AMD EPYC).", "single points in four functionals, with PBE0's charges and bond orders, in the DFT code (25 atoms): 192 s on 8 vCPUs (AMD EPYC).", "PBE0-D3(BJ) relaxations and vibrations, in the DFT code (9 atoms): 12 s on 4 vCPUs (AMD EPYC).", "single points in four functionals, with PBE0's charges and bond orders, in the DFT code (9 atoms): 27 s on 4 vCPUs (AMD EPYC).", "CCSD(T) in a triple-zeta basis, and MP2 in a quadruple-zeta one, in the DFT code, 3 runs (25 to 34 atoms): 31 to 72 s each on one H200.", "CCSD(T) in a triple-zeta basis, and MP2 in a quadruple-zeta one, in the DFT code (9 atoms): 7 s on 8 vCPUs (AMD EPYC).", "search for the saddle point, with the learned potential OrbMol-v2 (34 atoms): 1,879 s on 4 vCPUs (AMD EPYC).", "PBE0-D3(BJ) saddle search and vibrations, in the DFT code (34 atoms): 217 s on 16 vCPUs (AMD EPYC)."]}